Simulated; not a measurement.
{"step": "AlH3(N(CH3)3)* → AlH3* + N(CH3)3*", "covered_by": "F*, 12 in the cell, or 10.7 a nm²", "face": "Mo(110)", "about": "Part of a network of reactions for the thermal atomic layer deposition of Mo on itself. The slab was cut from the crystal at rev-vdW-DF2's lattice (a = 3.149 Å), and is 6.7 Å thick, with its lowest 50% of atoms held. In rev-vdW-DF2's tests of this slab with Cl, CO and an adatom, a finer k-mesh than the energies' moved an energy of adsorption by up to 0.03 eV (1.5%), a wider cell (where the site was the same) by 0.02 eV (0.8%), and more held layers by 0.02 eV (0.9%), where the percentages are of those energies' mean size. ", "method": "Plane-wave PAW DFT in our DFT code. rev-vdW-DF2 made the structures and vibrations, from starts that learned potentials proposed, and r²SCAN+rVV10, optB88-vdW and RPBE are single points on those structures. optB88-vdW is close kin to rev-vdW-DF2, so their agreement shows little. RPBE has no dispersion, so it binds large fragments too weakly, to the slab and to each other. A star marks what is adsorbed. Energies are electronic, with no zero-point energy unless they say so. PET-MAD ran with D3 dispersion. The slab is Mo64, with its lowest 32 atoms held, in a cell of 1.12 nm² by 25 Å, with a dipole correction. Its k-mesh is 2×2 shifted for structures and 3×3 for energies, which are extrapolated from a Gaussian smearing of 0.2 eV. Each energy had a search for lower electronic states. rev-vdW-DF2's also tested for a magnet, and the other methods have spin only where it found one. In a bond or a structure the slab's atoms are marked (s) and the layer's (l), and z is from the slab's highest atom under the layer alone. Atoms count as bonded within 1.22 times the sum of their covalent radii plus 0.1 Å, and hollows of different stacking aren't told apart. Wavenumbers are with the slab held still, so by the reduced mass the stretch of a bond to one of its atoms is too low, by up to about half where that atom is much the lighter. The layer is held still too, so the stretch of a heavy atom's bond to one of its light atoms can be several times too low. The layer's copies are spectators, and whatever the equation names is added to them. Every structure has that same count, which stay whole on the slab but are arranged anew, and its energy is taken against the layer alone, as its own search arranged it, which needn't be the lowest way. What is added can squeeze the spectators into the rest of a small cell, which can cost more than on a wide face at this coverage. Only a metal atom that is added, bare or in a complex, may bond to spectators, and not if one of its ligands is their like. Any other bond to one counts as another species, and so as another step. Whether such a layer would form, or last at a process's temperature, isn't tested here. Each reactant and product is at its lowest found, in a cell of its own with the whole layer. But AlH3(N(CH3)3)* was sought by landing the free molecule, so a lower form may lie behind a barrier. A path may pass through such a form, and the values still count from the given one.", "the_layer_alone_in_rev-vdW-DF2": {"copies_by_their_bonds": {"F to 3 Mo": 8, "F to 2 Mo": 4}}, "search": "The learned potential PET-MAD began 36 scans and 80 guesses with the bonds half made, tried tops in 144 further arrangements of the spectators, and refined the lowest. A further search put DFT's top on the clean face among the spectators. DFT tried only the lowest few paths, and a lower one may exist. Moves between sites, of the spectators too, are taken to be faster than the step.", "known_errors": ["Against 15 barriers of small molecules on Ru, Rh, Ir and NiAl, derived from measurements (three are those of functionals that match molecular beams, one of them RPBE), the mean absolute error was 0.41 eV (46% of the mean size) in rev-vdW-DF2, 0.50 (55%) in r²SCAN+rVV10, 0.35 (39%) in optB88-vdW and 0.16 (18%) in RPBE. On average rev-vdW-DF2 put the 7 from the gas 0.56 eV (77%) too low, the 5 splittings on the surface 0.29 eV (31%) too low and the 3 recombinations 0.28 eV (22%) too high. In rev-vdW-DF2, 29 differences between them of over 0.2 eV (0.87 on average) were 58% off, and 86% had the right sign. So rev-vdW-DF2 missed our pass mark (0.2 eV and 25%, with differences under 50% off and 85% right in sign). RPBE met it. Trends between faces are barely tested. No measured case had a halogen, a precursor or a large ligand, or was on Mo or a silicide.", "In all 26 whole reactions that were checked against tabulated enthalpies (of metal halides, carbonyls and RuO₄), all four methods put the way from the gaseous precursor to the film too far uphill, by a mean 1.6 to 1.9 eV a molecule (47% to 57% of the mean size). Their spread doesn't show this error, and how it's shared among the steps is unknown.", "That check is of clean faces. Among spectators only two values were checked, water's binding among O on Ru and CO's barrier to burning among O on Rh (with 0.44 of a layer, against the measured 0.5), and the mean absolute error was 0.18 eV (20% of the mean size) in rev-vdW-DF2, 0.33 (37%) in r²SCAN+rVV10, 0.18 (21%) in optB88-vdW and 0.27 (30%) in RPBE. These are too few for a pass.", "A lower arrangement may exist. A fragment that is no step's reactant has seldom had such a start.", "Of 161 random states and tops on covered faces, a search twice as long from another seed found one lower by over 0.1 eV for 29 (18%), by 1.12 eV at most, and only a higher one for 25. It found one for 1 of the 2 that had none.", "In 14 random cases with no spin in the narrower cells, VASP's r²SCAN+rVV10 gave the saddles' heights over their two ends within 0.008 eV of this program's on average (1.0% of their mean size), and 0.04 eV at worst."], "outcome": "On the lowest proposed path DFT couldn't converge this step's saddle, so the barrier is only an estimate, which may be too high or too low. The top is no stationary point: DFT relaxed it with its reacting coordinates held where PET-MAD's path was highest, and with springs on any other bond within the adsorbate that was about to part. ", "top_above_the_reactants_eV": {"clean": {"rev-vdW-DF2": 1.39, "r²SCAN+rVV10": 1.5, "optB88-vdW": 1.38, "RPBE": 1.48}}, "top_above_the_free_molecule_eV": {"clean": {"rev-vdW-DF2": -2.15, "r²SCAN+rVV10": -2.45, "optB88-vdW": -2.04, "RPBE": -1.11}}, "entrance": "PET-MAD pressed the molecule through the layer onto the slab and lifted it off in several ways, and DFT relaxed only the highest point of the lowest one or two, with the height of its centre held and springs that keep its bonds from stretching far, which can raise it. A point whose layer then moved by over 0.8 Å is passed over, so the easiest way in may be lower. It lay 3.3 Å from the slab, and at -0.35 eV against the free molecule in rev-vdW-DF2. So no clear barrier over the gas was seen, but the potential may hide one further in.", "in_rev-vdW-DF2": {"apart": {"AlH3(N(CH3)3)*": "Al to 3 Mo; H to 1 Mo (×3)"}, "at_the_top": {"bonds_to_the_slab_Å": {"Al1–Mo(s)": [2.67, 2.71, 2.78, 3.31], "H16–Mo(s)": [1.84], "H17–Mo(s)": [1.95, 1.96]}, "own_bonds_Å": {"C2–N6": 1.46, "N6–C7": 1.46, "N6–C11": 1.46, "Al1–H15": 1.58, "Al1–H16": 1.73, "Al1–H17": 1.89}, "bader_charge_e": 0.03, "bader_charges_e": {"Al1": 1.74, "C2": 0.33, "N6": -0.95, "C7": 0.33, "C11": 0.33}, "work_function_eV": {"the_layer_alone": 5.59, "with_it": 5.12}, "wavenumbers_cm-1": "23i 46 59 69 96 112 148 186 260 281 291 294 357 372 411 423 440 495 815 914 969 1018 1021 1034 1078 1083 1104 1155 1252 1255 1384 1387 1392 1422 1428 1431 1434 1437 1450 1458 1459 1910 2826 2830 2839 2977 2981 2992 3023 3032 3044", "to_the_nearest_spectators_Å": ["H16–F(l) 2.29", "H8–F(l) 2.34", "H17–F(l) 2.40"]}}, "doubts": ["Some of these results are doubtful; see the notes after them."], "notes_on_the_results": {"doubts": ["In rev-vdW-DF2 1 of 7 starts of AlH3(N(CH3)3)* didn't stay as they were. The lowest of those bonded to a spectator, or changed or pushed off one, 0.16 eV below the given state, which may be short-lived.", "On PET-MAD 13 of 56 starts of AlH3(N(CH3)3)* broke up, so it may split where it reaches the slab, as most of those starts put it in a ready hole in the layer. Its state is only the lowest that stayed whole.", "In rev-vdW-DF2 1 of 3 starts of AlH3(N(CH3)3)* on the clean face didn't stay as they were. The lowest of those became AlH2(N(CH3)3)* + H*, 0.11 eV above the given state, which may be short-lived.", "On PET-MAD 71 of 112 starts of AlH3(N(CH3)3)* on the clean face broke up, so it may split as it lands. Its state is only the lowest that stayed whole."]}, "run_times": ["a search for a fragment's layers with the learned potential PET-MAD (90 atoms): 5,253 s on 16 vCPUs (AMD EPYC).", "anneals by molecular dynamics, and relaxations with a learned potential, and not DFT (76 atoms): 202 s on one shared H100.", "relaxations with a learned potential, and not DFT (76 atoms): 2 s on one shared H100.", "rev-vdW-DF2 relaxation of a slab in our DFT code, 5 runs (76 atoms): 44 to 146 s each on 16 vCPUs (AMD EPYC, Intel Xeon).", "rev-vdW-DF2 single point on a slab in our DFT code, with a search for lower electronic states, 4 runs (76 to 93 atoms): 30 to 623 s each on 16 vCPUs (AMD EPYC, Intel Xeon).", "a search for a fragment's poses with the learned potential PET-MAD (81 atoms): 736 s on 16 vCPUs (Intel Xeon).", "a search for a step's saddles with the learned potential PET-MAD, 3 runs (81 to 93 atoms): 1,458 to 4,204 s each on 16 vCPUs (AMD EPYC, Intel Xeon).", "a search for a fragment's poses among spectators with the learned potential PET-MAD (93 atoms): 897 s on 16 vCPUs (AMD EPYC).", "rev-vdW-DF2 search for a saddle and its ends in our DFT code, with the learned potential PET-MAD choosing the steps (93 atoms): 2,971 s on 16 vCPUs (AMD EPYC).", "r²SCAN+rVV10 single point on a slab in our DFT code, with a search for lower electronic states, 2 runs (76 to 93 atoms): 131 to 323 s each on 16 vCPUs (AMD EPYC, Intel Xeon).", "optB88-vdW single point on a slab in our DFT code, with a search for lower electronic states, 2 runs (76 to 93 atoms): 52 to 94 s each on 16 vCPUs (AMD EPYC).", "RPBE single point on a slab in our DFT code, with a search for lower electronic states, 2 runs (76 to 93 atoms): 64 to 115 s each on 16 vCPUs (AMD EPYC, Intel Xeon).", "rev-vdW-DF2 force constants of an adsorbate by finite differences in our DFT code, 3 runs (93 atoms): 495 to 1,378 s each on 16 vCPUs (AMD EPYC, Intel Xeon)."]}